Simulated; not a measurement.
{"formula": "RbSrMnI5", "space_group": "C2/c", "property": "relaxed structure and formation energy", "method": {"name": "r²SCAN+U+rVV10 (U = 1.7 eV on Mn)", "program": "our DFT code", "known_error": "On oxides and halides with a U in our tests, it missed measured formation enthalpies by 0.03 eV per atom and volumes by 2% on average. Its competing phases and elements may have used any of our builds. Put on one zero, their energies agreed within 0.13 meV per atom in nine of ten, but about one magnetic run in fifty ended in another state."}, "notes": ["A learned potential took the relaxation's first steps, and DFT finished it. No distortion of lower symmetry was looked for, except any that an order of spins or orbitals brings, so the crystal may be unstable against one.", "The values with spin–orbit coupling rest on a further run, with no atom moved and the spins started along c. All the others leave it out. In our tests on six compounds, our DFT code and VASP differed by 0.01 eV per atom on average in the coupling's effect on the formation energy.", "The hull is built from a list of measured and predicted phases of these elements, in the same method. Most of those were relaxed by a learned potential and then loosely by DFT, which in a few left the potential's cell as it was.", "The energies of the metals with a U, and of O₂, F₂ and Cl₂, each have a shift that is fitted to measured formation enthalpies.", "A label such as I1 counts that element's sites, in the structure's order.", "The formation energy is relative to bcc Rb, fcc Sr (ferromagnetic in r²SCAN+rVV10, unlike the real metal; the moments lower that metal by about 8 meV per Sr atom), Mn's fitted energy and solid I₂.", "Our list of phases has no other structure of this formula, so none was compared.", "In our tests on five chlorides and bromides, the gap in r²SCAN with a U was up to 1.5 eV too narrow.", "With spin–orbit coupling a gap in r²SCAN+U+rVV10 is usually too narrow, so it needn't be nearer the real one than the gap without.", "r²SCAN+U+rVV10 can choose the wrong magnetic order, or give one to a crystal that really has none."], "caution": "Some of these results are doubtful; see the notes after them.", "values": {"formation_energy_eV_per_atom": -1.43, "energy_above_hull_meV_per_atom": 60, "band_gap_eV": 3.91, "gap_is_direct": true, "least_direct_gap_eV": 3.91, "density_g_per_cm3": 3.88, "volume_Å3_per_atom": 46.1, "magnetic_order": "antiferromagnetic", "kind_of_order_is_decided_in_this_method": false, "net_moment_μB_per_formula_unit": 0.0, "formation_energy_with_spin_orbit_eV_per_atom": -1.412, "band_gap_with_spin_orbit_eV": 3.68, "dimensions_of_bonding": 3, "is_polar": false, "nearest_neighbours_Å": {"Mn–I": 2.71, "Sr–I": 3.14, "Rb–I": 3.56}, "neighbours": {"Rb": "9 I (5 at 3.56 to 3.70 and 4 at 4.45 to 4.48 Å) and 1 Mn at 4.45 Å", "Sr": "6 I (2 at 3.14, 2 at 3.30 and 2 at 3.34 Å) [SrI₆ octahedron, angles 81 to 99°]", "Mn": "4 I (2 at 2.71 and 2 at 2.74 Å) [MnI₄ tetrahedron, angles 102 to 114°]", "I1": "2 Sr at 3.14 Å (126° apart) and 1 Rb at 3.56 Å", "I2": "1 Mn at 2.71 Å, 1 Sr at 3.30 Å and 2 Rb at 3.62 and 4.45 Å", "I3": "1 Mn at 2.74 Å, 1 Sr at 3.34 Å and 2 Rb at 3.70 and 4.48 Å"}, "lowest_mixture_of_other_formulas": [{"formula": "RbSr2I5", "space_group": "P2_1/c", "share_of_atoms": 0.5, "formation_energy_eV_per_atom": -1.914, "structure_is_from": "the Materials Project"}, {"formula": "MnI2", "space_group": "P-3m1", "share_of_atoms": 0.281, "formation_energy_eV_per_atom": -0.848, "structure_is_from": "the Materials Project"}, {"formula": "Rb2MnI4", "space_group": "P2_1", "share_of_atoms": 0.219, "formation_energy_eV_per_atom": -1.347, "structure_is_by_analogy": true}], "energy_above_that_mixture_meV_per_atom": 60}, "structure": {"cell": {"a": 10.33, "b": 13.827, "c": 11.201, "beta": 112.78}, "sites": [["Rb", "4e", 0, 0.3606, 0.25], ["Sr", "4a", 0, 0, 0], ["Mn", "4e", 0, 0.6828, 0.25], ["I", "4e", 0, 0.1031, 0.25], ["I", "8f", 0.134, 0.2101, 0.6301], ["I", "8f", 0.1746, 0.4285, 0.9505]], "relaxed_in": "r²SCAN+U+rVV10 (U = 1.7 eV on Mn)", "before_relaxation": {"source": "a calculated one from the Alexandria database", "space_group": "C2/c", "cell": {"a": 10.664, "b": 14.012, "c": 11.668, "beta": 113.99}, "sites": [["Rb", "4e", 0, 0.3525, 0.25], ["Sr", "4a", 0, 0, 0], ["Mn", "4e", 0, 0.6834, 0.25], ["I", "4e", 0, 0.0944, 0.25], ["I", "8f", 0.1247, 0.2107, 0.6325], ["I", "8f", 0.1747, 0.4308, 0.9344]]}}, "notes_on_the_results": {"notes": ["The lowest orders that were compared lie within 1 meV per magnetic atom of each other, so in this method the crystal would order only below about 10 K, if at all, unless other pairs of spins couple more strongly.", "Through its 6 I, Sr shares corners with 2 Sr (Sr–I–Sr 126°) and 4 Mn. Through its 4 I, Mn shares corners with 4 Sr. That count leaves out Rb.", "The magnetic order is undecided, since the lowest states are too close to rank with confidence.", "The gap depends on the order: in r²SCAN+U+rVV10 and on the same k-points, another state, with a net moment of 5.0 μB per formula unit, has a gap that is 0.16 eV narrower.", "Occupations of the d shells' natural orbitals, out of 1 for each spin, with U = 1.7 eV on Mn: Mn, majority 1.00 × 5 and minority 0.08 × 2, 0.07, 0.03 × 2.", "The band gap is direct, at Γ. The conduction bands are as low at the zone-boundary point k = (0, 1, 0), to within 0.01 eV. Here k is in the reciprocal axes of the conventional cell."]}, "run_times": {"relaxation_and_ground_state": ["The learned potential PET-OMat, first guess at the structure, which DFT may not use (16 atoms): 6 s on 4 vCPUs (Intel Xeon).", "Our DFT code, r²SCAN+U+rVV10 single point, 13 runs (spin-polarised): from 10 s (16 atoms, 16 k-points, light settings) to 32 s (32 atoms, 9 k-points, light settings) on 16 vCPUs, summing to 3.5 min.", "Our DFT code, r²SCAN+U+rVV10 relaxation, 3 runs (16 atoms, spin-polarised): from 30 s to 62 s (both of those: 63 k-points, 2 steps) on 16 vCPUs (Intel Xeon), summing to 2.1 min.", "Our DFT code, r²SCAN+U+rVV10 single point with band energies, 4 runs (16 atoms, spin-polarised): from 29 s (12 k-points, bands at 10 k-points) to 2.4 min (63 k-points, bands at 27 k-points) on 16 vCPUs, summing to 4.9 min.", "Our DFT code, r²SCAN+U+rVV10+SOC single point with band energies, 2 runs (16 atoms, 12 k-points): 58 s (bands at 10 k-points) and 70 s (with a search for the band edges over many further k-points) on 16 vCPUs (Intel Xeon).", "Together these used 3.4 vCPU-hours."]}}